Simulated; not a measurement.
{"formula": "Rh2SbTe2", "space_group": "P6_3/mmc", "property": "one free layer's structure and bands, and the energy to peel it off the crystal", "method": {"name": "r²SCAN+rVV10", "program": "dft", "known_error": "In our tests its exfoliation energies lay within the wide scatter of measurements for three crystals and 35% under the one measurement for a fourth, and of gapless layers only graphene has been compared, whose work function it put 0.3 eV too low."}, "notes": ["The layer's values leave out spin–orbit coupling.", "The shortest contact between the crystal's layers is Te–Te.", "The layer was relaxed with about 14 Å of vacuum between its images, keeping its symmetry, and wasn't tested for distortions or unstable vibrations. Its cell is converged to about 0.3% by its stress, with any steps made between relaxations in fixed cells.", "The space group and the ground state are the bulk crystal's, as are the sizes of the errors in the later notes, though their warnings about the method hold for the layer too."], "structure": {"free_layer": {"layer_group_in_its_standard_setting": "p-6m2", "cell": {"a": 3.896, "b": 3.896, "gamma": 120.0}, "columns": ["element", "x", "y", "height_Å"], "atoms": [["Rh", 0.6667, 0.3333, -1.409], ["Rh", 0.6667, 0.3333, 1.409], ["Sb", 0.3333, 0.6667, 0.0], ["Te", 0.0, 0.0, -2.831], ["Te", 0.0, 0.0, 2.831]], "relaxed_in": "r²SCAN+rVV10"}, "bulk_crystal": {"cell": {"a": 3.94, "c": 16.426}, "sites": [["Rh", "4e", 0, 0, 0.1648], ["Sb", "2c", "1/3", "2/3", 0.25], ["Te", "4f", "1/3", "2/3", 0.5813]], "relaxed_in": "r²SCAN+rVV10", "starting_structure": "a calculated one from the Alexandria database"}}, "values": {"exfoliation_energy_meV_per_Å2": 42.8, "exfoliation_energy_meV_per_atom": 115, "layer_band_gap_eV": 0.0, "layer_states_at_fermi_level_per_eV_per_atom": 0.42, "layer_work_function_eV": 4.99, "layer_magnetic_order": "none", "layer_thickness_between_outermost_nuclei_Å": 5.66, "layer_strain_when_freed_percent": -1.1, "layer_spacing_in_the_crystal_Å": 8.21, "shortest_contact_between_layers_Å": 3.51}, "ground_state": {"method": "r²SCAN+rVV10", "program": "dft", "energy_above_hull_meV_per_atom": 46, "magnetic_order": "none"}, "run_times": {"this_property": ["r²SCAN+rVV10 single point, 6 runs (10 atoms, 784 k-points): 8 to 46 s each on 16 vCPUs (AMD EPYC), summing to 2.4 min.", "r²SCAN+rVV10 single point, 4 runs (5 atoms, 196 k-points, cell with vacuum): from 14 s to 26 s on 4 vCPUs, summing to 84 s.", "r²SCAN+rVV10 relaxation in a fixed cell, 3 runs (5 atoms, 196 k-points, cell with vacuum): from 15 s (4 steps) to 37 s (5 steps) on 4 vCPUs, summing to 76 s.", "r²SCAN+rVV10 single point with band energies (5 atoms, 196 k-points, bands at 114 k-points, cell with vacuum): 8 s on 16 vCPUs (AMD EPYC).", "Together these used 52 vCPU-minutes."]}}